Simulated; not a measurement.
{"formula": "LiCd4Ge5O14(OH)", "space_group": "P-1", "property": "relaxed structure and formation energy", "method": {"name": "r²SCAN", "program": "dft", "known_error": "On oxides and halides in our tests, it missed measured formation enthalpies by 0.07 eV per atom and volumes by 1% on average. Its competing phases and elements may have used any of our builds. Put on one zero, their energies agreed within 0.13 meV per atom in nine of ten, but about one magnetic run in fifty ended in another state."}, "notes": ["A learned potential took the relaxation's first steps, and DFT finished it. No distortion of lower symmetry was looked for, except any that an order of spins or orbitals brings, so the crystal may be unstable against one.", "The hull is built from a list of measured and predicted phases of these elements, in the same method. Most of those were relaxed by a learned potential and then loosely by DFT, which in a few left the potential's cell as it was.", "A label such as Cd1 counts that element's sites, in the structure's order.", "Our list of phases has no other structure of this formula, so none was compared.", "The gap in r²SCAN is typically 20 to 30% too narrow, by our tests."], "values": {"formation_energy_eV_per_atom": -1.676, "energy_above_hull_meV_per_atom": 1, "cohesive_energy_eV_per_atom": 4.38, "band_gap_eV": 2.57, "gap_is_direct": false, "least_direct_gap_eV": 2.62, "density_g_per_cm3": 5.32, "volume_Å3_per_atom": 12.73, "magnetic_order": "none", "dimensions_of_bonding": 3, "is_polar": false, "nearest_neighbours_Å": {"O–H": 1.04, "Ge–O": 1.72, "Li–O": 1.94, "Cd–O": 2.2}, "neighbours": {"Li": "4 O at 1.94 to 2.10 Å [LiO₄, with angles of 79 to 137°]", "Cd1": "7 O at 2.20 to 2.89 Å [1 more O at 3.24 Å]", "Cd2 and Cd4": "6 O at 2.22 to 2.39 Å [CdO₆ octahedron, angles 78 to 105°]", "Cd3": "6 O at 2.27 to 2.41 Å [CdO₆ octahedron, angles 77 to 112°]", "Ge1, Ge2, Ge3, Ge4 and Ge5": "4 O at 1.72 to 1.80 Å [GeO₄ tetrahedron, angles 93 to 119°]", "O1": "1 H at 1.04 Å, 1 Ge at 1.76 Å and 1 Cd at 2.28 Å (Ge–O–Cd 136°)", "O2": "1 H at 1.43 Å (bonded to another atom), 1 Ge at 1.73 Å, 1 Li at 2.02 Å and 1 Cd at 2.27 Å", "O3 and O7": "2 Ge at 1.77 to 1.79 Å (130 to 133° apart) and 1 Li at 1.98 to 2.10 Å", "O4 and O9": "2 Ge at 1.77 to 1.80 Å (128 to 135° apart) and 1 Cd at 2.52 to 2.80 Å", "O5": "2 Ge at 1.75 and 1.78 Å (132° apart) and 1 Cd at 2.89 Å", "O6, O11 and O14": "1 Ge at 1.72 to 1.73 Å and 2 Cd at 2.20 to 2.27 Å", "O8, O10, O12 and O15": "1 Ge at 1.73 to 1.74 Å and 3 Cd at 2.30 to 2.41 Å", "O13": "1 Ge at 1.74 Å, 1 Li at 1.94 Å and 2 Cd at 2.28 and 2.37 Å", "H": "1 O at 1.04 Å, facing 1 O at 1.43 Å (O–H···O 169°)"}, "shortest_distances_of_other_pairs_Å": {"Li–Ge": 2.8, "Li–Cd": 2.98, "Cd–Ge": 3.1, "Ge–Ge": 3.21, "Cd–Cd": 3.38, "Li–Li": 3.89}, "lowest_mixture_of_other_formulas": [{"formula": "Cd2Ge3O8", "space_group": "C2/m", "share_of_atoms": 0.625, "formation_energy_eV_per_atom": -1.687, "structure_is_from": "Alexandria"}, {"formula": "Cd2GeO4", "space_group": "Pnma", "share_of_atoms": 0.202, "formation_energy_eV_per_atom": -1.568, "structure_is_from": "the Materials Project"}, {"formula": "Li2GeO3", "space_group": "C2/c", "share_of_atoms": 0.115, "formation_energy_eV_per_atom": -2.133, "structure_is_by_analogy": true}, {"formula": "H2O", "space_group": "Cmc2_1", "share_of_atoms": 0.058, "formation_energy_eV_per_atom": -1.045, "structure_is_from": "the Materials Project"}], "energy_above_that_mixture_meV_per_atom": 1}, "structure": {"cell": {"a": 7.078, "b": 7.943, "c": 12.288, "alpha": 105.49, "beta": 93.08, "gamma": 94.44}, "sites": [["Li", "2i", 0.1766, 0.364, 0.4047], ["Cd", "2i", 0.225, 0.7561, 0.9808], ["Cd", "2i", 0.3156, 0.9634, 0.2646], ["Cd", "2i", 0.3673, 0.1824, 0.5568], ["Cd", "2i", 0.4458, 0.4037, 0.8504], ["Ge", "2i", 0.0708, 0.5259, 0.1743], ["Ge", "2i", 0.141, 0.7236, 0.4436], ["Ge", "2i", 0.2061, 0.9912, 0.7738], ["Ge", "2i", 0.2792, 0.1812, 0.0418], ["Ge", "2i", 0.3946, 0.6441, 0.6479], ["O", "2i", 0.0086, 0.0049, 0.3038], ["O", "2i", 0.0646, 0.208, 0.4957], ["O", "2i", 0.0805, 0.5448, 0.3216], ["O", "2i", 0.1035, 0.2977, 0.1192], ["O", "2i", 0.1444, 0.0662, 0.913], ["O", "2i", 0.1519, 0.4731, 0.8895], ["O", "2i", 0.235, 0.5885, 0.5245], ["O", "2i", 0.2449, 0.6756, 0.1506], ["O", "2i", 0.2724, 0.7765, 0.7597], ["O", "2i", 0.3162, 0.886, 0.4368], ["O", "2i", 0.3393, 0.0109, 0.0956], ["O", "2i", 0.3806, 0.1199, 0.7316], ["O", "2i", 0.4023, 0.2387, 0.3787], ["O", "2i", 0.4411, 0.4524, 0.6788], ["O", "2i", 0.4658, 0.3237, 0.0242], ["H", "2i", 0.0216, 0.0814, 0.3878]], "relaxed_in": "r²SCAN", "before_relaxation": {"source": "a calculated one from the Materials Project", "space_group": "P-1", "cell": {"a": 7.2, "b": 8.074, "c": 12.491, "alpha": 105.74, "beta": 93.08, "gamma": 94.85}, "sites": [["Li", "2i", 0.1767, 0.3648, 0.4048], ["Cd", "2i", 0.2275, 0.7538, 0.9812], ["Cd", "2i", 0.3146, 0.9646, 0.2637], ["Cd", "2i", 0.3675, 0.183, 0.5567], ["Cd", "2i", 0.4434, 0.4043, 0.8488], ["Ge", "2i", 0.073, 0.5247, 0.1747], ["Ge", "2i", 0.142, 0.7237, 0.443], ["Ge", "2i", 0.2061, 0.9901, 0.7726], ["Ge", "2i", 0.2774, 0.181, 0.0401], ["Ge", "2i", 0.3939, 0.6456, 0.6474], ["O", "2i", 0.0098, 0.0159, 0.3048], ["O", "2i", 0.0629, 0.2094, 0.4969], ["O", "2i", 0.0847, 0.5426, 0.3216], ["O", "2i", 0.1027, 0.2971, 0.1172], ["O", "2i", 0.1441, 0.0683, 0.9108], ["O", "2i", 0.1496, 0.4744, 0.8874], ["O", "2i", 0.2339, 0.5906, 0.5247], ["O", "2i", 0.2471, 0.6748, 0.1516], ["O", "2i", 0.2769, 0.7786, 0.7605], ["O", "2i", 0.3162, 0.8863, 0.4355], ["O", "2i", 0.3337, 0.0112, 0.094], ["O", "2i", 0.38, 0.1198, 0.7307], ["O", "2i", 0.4022, 0.2389, 0.3793], ["O", "2i", 0.4371, 0.4545, 0.6779], ["O", "2i", 0.4642, 0.3243, 0.0236], ["H", "2i", 0.021, 0.0904, 0.39]]}}, "notes_on_the_results": {"notes": ["Through its 4 O, Li shares edges with 1 Cd and 1 Ge, and corners with 1 Cd and 4 Ge. Through its 6 to 7 O, each Cd shares edges with 0 to 1 Li, 3 to 5 Cd and 0 to 3 Ge, and corners with 0 to 1 Li and 4 to 6 Ge. Through its 4 O, each Ge shares edges with 0 to 1 Li and 0 to 1 Cd, and corners with 0 to 2 Li, 4 to 5 Cd and 2 Ge (Ge–O–Ge 128 to 135°).", "The formation energy is relative to bcc Li, hcp Cd, diamond Ge, O₂ molecules and H₂ molecules.", "The Li₂GeO₃ in the mixture lies 5 meV per atom below a measured form, which is in space group Cmc2_1 (COD 8103600).", "The relaxed crystal is itself among the listed phases, one from the Materials Project, and the Materials Project or the COD lists a sample in its space group.", "No moments survive from a start with parallel spins.", "The band gap is indirect, from a point near k = (0.44, 0.16, 0.11) to Γ. The least direct gap lies at Γ. Here k is in the reciprocal axes of the conventional cell."]}, "run_times": {"relaxation_and_ground_state": ["The learned potential PET-MAD, first guess at the structure, which DFT may not use (52 atoms): 28 s on 4 vCPUs (AMD EPYC).", "r²SCAN single point, 2 runs (52 atoms): 14 s (18 k-points, spin-polarised) and 27 s (72 k-points) on 16 vCPUs (AMD EPYC).", "r²SCAN relaxation (52 atoms, 18 k-points, 8 steps): 25 s on 16 vCPUs (AMD EPYC).", "r²SCAN single point with band energies, 2 runs (52 atoms, 18 k-points): 13 s (bands at 22 k-points) and 44 s (bands at 95 k-points) on 16 vCPUs (AMD EPYC).", "Together these used 35 vCPU-minutes."]}}